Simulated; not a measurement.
{"formula": "Ba2BiSbO6", "space_group": "Pn-3", "property": "relaxed structure and formation energy", "method": {"name": "r²SCAN", "program": "dft", "known_error": "On oxides and halides in our tests, it missed measured formation enthalpies by 0.07 eV per atom and volumes by 1% on average. Its competing phases and elements may have used any of our builds. Put on one zero, their energies agreed within 0.13 meV per atom in nine of ten, but about one magnetic run in fifty ended in another state."}, "notes": ["A learned potential took the relaxation's first steps, and DFT finished it. No distortion of lower symmetry was looked for, except any that an order of spins or orbitals brings, so the crystal may be unstable against one.", "The values with spin–orbit coupling rest on a further run, with no atom moved. All the others leave it out. In our tests on four compounds of Pb, formation energies lay 0.12 eV per atom below measured enthalpies on average without the coupling, and 0.03 below with it.", "The hull is built from a list of measured and predicted phases of these elements, in the same method. Most of those were relaxed by a learned potential and then loosely by DFT, which in a few left the potential's cell as it was.", "Without spin–orbit coupling, which lowers free atoms of Tl, Pb, Bi and Po, the cohesive energy is too high.", "A label such as Ba1 counts that element's sites, in the structure's order.", "The formation energy is relative to bcc Ba, rhombohedral Bi, rhombohedral Sb and O₂ molecules.", "The relaxed crystal is itself among the listed phases, one from the Materials Project.", "With spin–orbit coupling a gap in r²SCAN is usually too narrow, so it needn't be nearer the real one than the gap without."], "caution": "Some of these results are doubtful; see the notes after them.", "values": {"formation_energy_eV_per_atom": -2.231, "energy_above_hull_meV_per_atom": 6, "cohesive_energy_eV_per_atom": 4.83, "band_gap_eV": 2.24, "gap_is_direct": false, "least_direct_gap_eV": 3.21, "density_g_per_cm3": 7.39, "volume_Å3_per_atom": 15.76, "magnetic_order": "none", "formation_energy_with_spin_orbit_eV_per_atom": -2.173, "band_gap_with_spin_orbit_eV": 1.88, "least_direct_gap_with_spin_orbit_eV": 2.15, "dimensions_of_bonding": 3, "is_polar": false, "nearest_neighbours_Å": {"Sb–O": 2.0, "Bi–O": 2.31, "Ba–O": 2.86}, "neighbours": {"Ba1": "12 O at 3.03 Å [BaO₁₂ cuboctahedron]", "Ba2": "12 O (4 at 2.86, 4 at 3.05 and 4 at 3.21 Å) [BaO₁₂ cuboctahedron]", "Bi": "6 O at 2.31 Å [BiO₆ octahedron]", "Sb": "6 O at 2.00 Å [SbO₆ octahedron]", "O": "1 Sb at 2.00 Å, 1 Bi at 2.31 Å (Sb–O–Bi 170°) and 4 Ba at 2.86 to 3.21 Å"}, "shortest_distances_of_other_pairs_Å": {"Ba–Bi": 3.71, "Ba–Sb": 3.71}, "lowest_mixture_of_other_formulas": [{"formula": "Ba4Sb2O9", "space_group": "P6_3/m", "share_of_atoms": 0.5, "formation_energy_eV_per_atom": -2.485, "structure_is_by_analogy": true}, {"formula": "BaBi2O4", "space_group": "C2/m", "share_of_atoms": 0.35, "formation_energy_eV_per_atom": -1.831, "structure_is_by_analogy": true}, {"formula": "BaSb2O6", "space_group": "P-31m", "share_of_atoms": 0.15, "formation_energy_eV_per_atom": -2.075, "structure_is_from": "the Materials Project"}], "energy_above_that_mixture_meV_per_atom": -36}, "measured": ["Measured on Ba2BiSbO6 (R-3): volume 15.66 Å³/atom (diffraction)."], "structure": {"origin_choice": 2, "cell": {"a": 8.575}, "sites": [["Ba", "2a", 0.25, 0.25, 0.25], ["Ba", "6d", 0.25, 0.75, 0.75], ["Bi", "4b", 0, 0, 0], ["Sb", "4c", 0.5, 0.5, 0.5], ["O", "24h", 0.0142, 0.5153, 0.7682]], "relaxed_in": "r²SCAN", "before_relaxation": {"source": "a calculated one from the Materials Project", "space_group": "Pn-3", "origin_choice": 2, "cell": {"a": 8.668}, "sites": [["Ba", "2a", 0.25, 0.25, 0.25], ["Ba", "6d", 0.25, 0.75, 0.75], ["Bi", "4b", 0, 0, 0], ["Sb", "4c", 0.5, 0.5, 0.5], ["O", "24h", 0.0202, 0.5225, 0.768]]}}, "notes_on_the_results": {"notes": ["Through its 12 O, each Ba shares faces with 6 Ba, 4 Bi and 4 Sb, and corners with 12 Ba. Through its 6 O, Bi shares faces with 8 Ba, and corners with 6 Sb. Through its 6 O, Sb shares faces with 8 Ba, and corners with 6 Bi.", "The crystal lies 6 meV per atom above another structure of this formula, a measured one (COD 2100574) in space group R-3. That structure has a formation energy of −2.236 eV per atom and 15.7 Å³ per atom, and is listed with 10 atoms in its primitive cell. On its own mesh of k-points, that structure's gap is 2.4 eV in r²SCAN.", "No moments survive from a start with parallel spins.", "The band gap is indirect, from Γ to R. The least direct gap lies at Γ.", "Its band edges weren't searched for again with spin–orbit coupling, so its gap with that may be too wide.", "Without spin–orbit coupling, a wide gap in r²SCAN of an oxide of Bi is typically within about 10% of the measured edge of absorption."]}, "run_times": {"relaxation_and_ground_state": ["The learned potential PET-MAD, first guess at the structure, which DFT may not use (40 atoms): 18 s on 4 vCPUs (Intel Xeon).", "r²SCAN single point (40 atoms, 3×3×3 k-mesh, spin-polarised): 23 s on 16 vCPUs (Intel Xeon).", "r²SCAN single point, 2 runs (40 atoms): 20 s (3×3×3 k-mesh) and 23 s (54 k-points) on 4 vCPUs (Intel Xeon).", "r²SCAN relaxation (40 atoms, 3×3×3 k-mesh, 5 steps): 6 s on 16 vCPUs (AMD EPYC).", "r²SCAN single point with band energies, 2 runs (40 atoms, 3×3×3 k-mesh): 14 s (bands at 17 k-points) and 67 s (bands at 31 k-points) on 16 vCPUs (Intel Xeon).", "r²SCAN+SOC single point with band energies (40 atoms, 3×3×3 k-mesh, bands at 8 k-points): 13 s on 16 vCPUs (AMD EPYC).", "Together these used 37 vCPU-minutes."]}}